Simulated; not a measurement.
{"formula": "BaFeAsO", "space_group": "P4/nmm", "property": "phonon spectrum", "method": {"name": "harmonic phonons by finite displacements in r²SCAN", "program": "Our DFT code for the forces and phonopy 4.13 for the interpolation, with our own scripts for the force constants and sums", "known_error": "In our tests of r²SCAN, 11 of 136 crystals with a measured structure had an imaginary mode, and in 7 crystals whose lowest mode was at 20i to 73i cm⁻¹, VASP's lay within 9 cm⁻¹ of it."}, "notes": ["The force constants are from frozen waves at 6 distinct wavevectors, on a superlattice that is at least 8 Å across. The softest waves were calculated again with more k-points.", "Its magnetic state has less symmetry than its space group, as has any distortion that comes with it, which can split modes, and where it makes two kinds of one named point, the softer is listed.", "The electrons are smeared by 0.15 eV, which weakens any anomaly that comes from the Fermi surface.", "The zone's boundary is listed only where a wave doubles the cell.", "The forces are those of its calculated ferrimagnetic order at 0 K.", "The k-points can move a metal's low modes far: in our tests a denser mesh raised one by half in one metal, and made a large imaginary one real in another.", "A negative frequency is an imaginary one.", "The remaining notes are on the crystal's structure and ground state.", "In square sheets of Fe in tetrahedra, r²SCAN gives moments that are too large, and often a gap. Real crystals with such sheets are mostly metals, with smaller moments or, as in FeSe and LiFeAs, no magnetic order.", "r²SCAN can give a metal moments that are too large, or that the real one lacks, and can choose the wrong order."], "caution": "Some of these results are doubtful; see the notes after them.", "values": {"has_imaginary_modes": true, "most_imaginary_frequency_cm-1": -29, "most_imaginary_at": "X", "highest_frequency_cm-1": 440, "optical_frequencies_at_gamma_cm-1": [34, 34, 51, 98, 98, 119, 119, 131, 156, 159, 227, 231, 231, 234, 234, 248, 274, 274, 353, 353, 406], "frequencies_at_zone_boundary_cm-1": {"X": [-29, -27, 42, 43, 76, 76, 92, 92, 112, 112, 154, 154, 195, 196, 233, 233, 241, 241, 270, 270, 286, 287, 337, 338], "R": [-29, -27, 42, 43, 75, 76, 92, 92, 112, 112, 154, 154, 196, 196, 233, 233, 241, 241, 270, 270, 286, 287, 337, 338], "Z": [22, 22, 24, 24, 34, 37, 98, 98, 119, 119, 130, 156, 158, 227, 231, 231, 233, 233, 248, 274, 274, 353, 353, 408], "M": [58, 59, 76, 77, 95, 95, 101, 101, 112, 112, 171, 171, 189, 189, 214, 215, 230, 231, 254, 254, 257, 257, 440, 440], "A": [58, 59, 76, 77, 95, 96, 101, 101, 112, 112, 171, 171, 189, 189, 214, 215, 230, 231, 254, 254, 257, 257, 440, 440]}, "dispersion_cm-1": {"(ζ, 0, 0)": {"ζ = 0": [0, 0, 0, 34, 34, 51, 98, 98, 119, 119, 131, 156, 159, 227, 231, 231, 234, 234, 248, 274, 274, 353, 353, 406], "ζ = 1/8*": [-18, 12, 38, 38, 47, 50, 94, 100, 117, 124, 127, 157, 159, 224, 229, 231, 234, 234, 248, 273, 281, 347, 351, 397], "ζ = 1/4*": [-41, 16, 55, 56, 60, 67, 79, 104, 113, 120, 135, 158, 165, 222, 224, 232, 234, 236, 246, 272, 297, 328, 338, 376], "ζ = 3/8*": [-48, 24, 51, 59, 66, 76, 78, 104, 109, 115, 146, 157, 179, 211, 233, 234, 238, 239, 244, 275, 306, 309, 317, 356], "ζ = 1/2": [-29, -27, 42, 43, 76, 76, 92, 92, 112, 112, 154, 154, 195, 196, 233, 233, 241, 241, 270, 270, 286, 287, 337, 338]}, "(ζ, ζ, 0)": {"ζ = 0": [0, 0, 0, 34, 34, 51, 98, 98, 119, 119, 131, 156, 159, 227, 231, 231, 234, 234, 248, 274, 274, 353, 353, 406], "ζ = 1/8*": [15, 33, 34, 48, 51, 55, 93, 98, 121, 124, 125, 158, 160, 219, 227, 231, 233, 236, 247, 266, 296, 333, 356, 390], "ζ = 1/4*": [26, 56, 58, 64, 76, 79, 88, 100, 115, 123, 138, 163, 165, 207, 217, 226, 230, 243, 249, 258, 291, 326, 351, 390], "ζ = 3/8*": [46, 62, 72, 74, 82, 92, 101, 104, 108, 119, 157, 169, 178, 202, 217, 218, 222, 252, 254, 255, 262, 263, 413, 423], "ζ = 1/2": [58, 59, 76, 77, 95, 95, 101, 101, 112, 112, 171, 171, 189, 189, 214, 215, 230, 231, 254, 254, 257, 257, 440, 440]}, "(0, 0, ζ)": {"ζ = 0": [0, 0, 0, 34, 34, 51, 98, 98, 119, 119, 131, 156, 159, 227, 231, 231, 234, 234, 248, 274, 274, 353, 353, 406], "ζ = 1/8*": [6, 6, 10, 33, 33, 50, 98, 98, 119, 119, 131, 156, 159, 227, 231, 231, 234, 234, 248, 274, 274, 353, 353, 406], "ζ = 1/4*": [12, 12, 19, 31, 31, 47, 98, 98, 119, 119, 130, 156, 159, 227, 231, 231, 233, 233, 248, 274, 274, 353, 353, 407], "ζ = 3/8*": [18, 18, 27, 28, 28, 42, 98, 98, 119, 119, 130, 156, 158, 227, 231, 231, 233, 233, 248, 274, 274, 353, 353, 408], "ζ = 1/2": [22, 22, 24, 24, 34, 37, 98, 98, 119, 119, 130, 156, 158, 227, 231, 231, 233, 233, 248, 274, 274, 353, 353, 408]}}, "density_of_states": {"bin_width_cm-1": 25, "percent_of_modes": [2, 5, 12, 8, 13, 3, 8, 3, 7, 16, 8, 3, 3, 3, 2, 2, 1, 1], "percent_imaginary": 1.7}, "mean_frequency_cm-1": null, "zero_point_energy_meV_per_atom": null, "vibrational_entropy_J_per_K_mol_atoms": null, "isochoric_heat_capacity_J_per_K_mol_atoms": null}, "structure": {"origin_choice": 2, "cell": {"a": 4.178, "c": 10.328}, "sites": [["Ba", "2c", 0.25, 0.25, 0.3687], ["Fe", "2a", 0.75, 0.25, 0], ["As", "2c", 0.25, 0.25, 0.8785], ["O", "2b", 0.75, 0.25, 0.5]], "relaxed_in": "r²SCAN", "starting_structure": "a calculated one from the Open Quantum Materials Database"}, "ground_state": {"method": "r²SCAN", "program": "our DFT code", "energy_above_hull_meV_per_atom": 289, "magnetic_order": "ferrimagnetic"}, "notes_on_the_results": {"notes": ["There are imaginary modes at 2 of the 6 wavevectors that were calculated. The lowest calculated mode is 29i cm⁻¹ at X. It has 89% of its kinetic energy on Ba and 11% on O, and moves the atoms mostly perpendicular to c. So in r²SCAN the crystal would distort at 0 K, but that functional can invent such a mode in a magnetic metal. In our test it gave a stable ferromagnet (hcp Co) a mode of about 250i cm⁻¹ in two codes, where PBEsol has a real one at 266 cm⁻¹. The interpolation between the waves goes down to 48i cm⁻¹, which may be its own error.", "The sums over the modes don't count as values, since they need every mode to be real. With every imaginary mode, which is 1.7% of all, taken as a real one of the same size, the sums over the zone give a mean frequency of 176 cm⁻¹, a zero-point energy of 32.7 meV per atom, and at 298 K an entropy of 35.6 and a heat capacity of 23.1 J/(K·mol of atoms).", "The dispersion's lines are in the reciprocal axes of the conventional cell, and run from Γ up to the wave that doubles the primitive cell. A point with * is interpolated, which is least sure for the lowest branches, and can make a real mode imaginary. On a superlattice under 10 Å across, a low mode with * can be off by half or more, as one was in our test of HfVGe. A mode with * that lies below the lowest calculated one may be the interpolation's own error. Here the interpolation may well make the lowest modes too soft."]}, "run_times": {"this_property": ["Our DFT code, r²SCAN single point (8 atoms, 576 k-points, spin-polarised): 93 s on 4 vCPUs (Intel Xeon).", "Our DFT code, r²SCAN single point, 60 runs (spin-polarised): from 42 s (8 atoms, 1,536 k-points) to 7.1 min (16 atoms, 768 k-points) on 16 vCPUs, summing to 3.1 h.", "phonopy, phonon spectrum and thermal properties from given force constants (8 atoms): 2 s on 4 vCPUs (AMD EPYC).", "phonopy, phonon density of states from given force constants (8 atoms): 1 s on 4 vCPUs (AMD EPYC).", "phonopy, phonon dispersion from given force constants (8 atoms): 1 s on 4 vCPUs (AMD EPYC).", "Together these used 50 vCPU-hours."]}}